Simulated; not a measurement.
{"formula": "Sc2Zn5Ga", "space_group": "Cmcm", "property": "Bader charges", "method": {"name": "r²SCAN, with Bader's analysis of the density", "program": "our DFT code", "known_error": "In our tests on over 100 crystals, our DFT code's and VASP's mean charges of an element differed by 0.01 e in the median, and by about 0.3 e at most, in perchlorates, where our DFT code's match a calculation with all the electrons."}, "notes": ["Sites are numbered by element in the order of the structure's list, and are given only where an element's atoms differ by 0.05 e or more.", "A Bader charge is not an oxidation state: in a salt it's usually smaller, and in an alloy it also counts how the atoms share the space.", "Our own script averages the atoms' charges, and gives any maximum of the density on a bond between two like atoms of a non-metal or metalloid to those atoms.", "Electrons between the atoms, as in an electride, count as an atom's unless the density has a maximum there."], "structure": {"cell": {"a": 4.068, "b": 15.21, "c": 8.685}, "sites": [["Sc", "4a", 0, 0, 0], ["Sc", "4c", 0, 0.1903, 0.25], ["Zn", "4c", 0, 0.3881, 0.25], ["Zn", "8f", 0, 0.194, 0.6046], ["Zn", "8f", 0, 0.357, 0.5265], ["Ga", "4c", 0, 0.5466, 0.25]], "relaxed_in": "r²SCAN", "starting_structure": "a calculated one from the Alexandria database"}, "values": {"mean_charges_e": {"Sc": 1.55, "Zn": -0.43, "Ga": -0.94}, "charges_of_unlike_sites_e": {"Zn1": -0.21, "Zn2": -0.39, "Zn3": -0.58}, "mean_basin_volumes_Å3": {"Sc": 12.4, "Zn": 17.1, "Ga": 23.9}}, "ground_state": {"method": "r²SCAN", "program": "our DFT code", "energy_above_hull_meV_per_atom": 52, "magnetic_order": "none"}, "run_times": {"this_property": ["Our DFT code, r²SCAN single point with Bader charges (16 atoms, 400 k-points): 14 s on 16 vCPUs (AMD EPYC)."]}}